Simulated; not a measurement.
{"formula": "KCu2OsBr8", "space_group": "P-1", "property": "altermagnetism and spin splitting", "method": {"name": "r²SCAN+U+rVV10 (U = 3 eV on Cu)", "program": "dft", "known_error": "Its classing of a given order agreed with a second analysis for all 137 antiferromagnets in our tests, so it is as sure as the calculated order and structure."}, "notes": ["The values leave out spin–orbit coupling.", "The remaining notes are on the crystal's structure and ground state.", "The ground state's two gaps alone don't show whether spin–orbit coupling has inverted the bands.", "The magnetic orders were compared without spin–orbit coupling, which is strong on Os, and can change which is lowest.", "r²SCAN+U+rVV10 can choose the wrong magnetic order, or give one to a crystal that really has none."], "caution": "The crystal's structure or ground state is in some doubt; see the notes after the results.", "values": {"is_altermagnet": false, "largest_spin_moment_within_a_sphere_μB": 1.29}, "structure": {"cell": {"a": 6.434, "b": 6.851, "c": 8.908, "alpha": 115.57, "beta": 95.34, "gamma": 95.57}, "sites": [["K", "1a", 0, 0, 0], ["Cu", "2i", 0.3665, 0.359, 0.8332], ["Os", "1b", 0, 0, 0.5], ["Br", "2i", 0.0474, 0.7103, 0.2148], ["Br", "2i", 0.1618, 0.7889, 0.6287], ["Br", "2i", 0.3493, 0.2181, 0.5336], ["Br", "2i", 0.512, 0.7394, 0.9537]], "relaxed_in": "r²SCAN+U+rVV10 (U = 3 eV on Cu)", "starting_structure": "a calculated one from the Alexandria database"}, "ground_state": {"method": "r²SCAN+U+rVV10", "program": "dft", "energy_above_hull_meV_per_atom": 45, "magnetic_order": "antiferromagnetic"}, "notes_on_the_results": {"notes": ["In the calculated order, spins are opposed in all of the Os–Os pairs at 6.43 Å and in all at 6.85 Å. The real crystal's pattern can be another.", "It isn't an altermagnet, since a translation takes one spin's atoms to the other's, which makes the two spins' bands the same at every k-point. None of the orders that were searched is one.", "The remaining notes are on the crystal's structure and ground state.", "The crystal's relaxation moved far from the starting structure.", "The crystal's strongest bonds, judged by their lengths, formed layers before its relaxation, and now form a three-dimensional network.", "The crystal has moments on Os, which has no U, and in our tests on such compounds so narrow a gap in r²SCAN+U+rVV10 was typically a seventh of HSE06's."]}}